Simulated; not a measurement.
{"formula": "La5Ru2Pt", "space_group": "I4/mcm", "property": "electric field gradients and quadrupole couplings", "method": {"name": "r²SCAN", "program": "dft", "known_error": "These runs use's own PAW data, which differ from the ground state's."}, "notes": ["The gradients are for atoms at rest. Vzz is the tensor's principal value of largest size. A coupling is the size of eQVzz/h, for the isotope's tabulated quadrupole moment Q (Stone, IAEA, INDC(NDS)-0833, 2021). A site's number counts its element's sites in the structure's order.", "Spin–orbit coupling is left out, which can move the gradients at and beside Pt. In our tests it moved some heavy elements' by next to nothing, and Bi's in Bi₂Se₃ by over half.", "We haven't compared a gradient at Pt with measurement, so the known error doesn't cover it."], "caution": "Some of these results are doubtful; see the notes after them.", "values": {"sites": {"La1": {"Vzz_1e21_V_per_m2": -1.47, "asymmetry": 0.0, "isotope": "139La", "quadrupole_coupling_size_MHz": 7.31, "highest_NQR_line_MHz": 1.57}, "La2": {"Vzz_1e21_V_per_m2": 9.13, "asymmetry": 0.13, "isotope": "139La", "quadrupole_coupling_size_MHz": 45.5, "highest_NQR_line_MHz": 9.72}, "Ru": {"Vzz_1e21_V_per_m2": -5.7, "asymmetry": 0.33, "isotope": "101Ru", "quadrupole_coupling_size_MHz": 63.4, "highest_NQR_line_MHz": 18.6}, "Pt": {"Vzz_1e21_V_per_m2": -10.5, "asymmetry": 0.0, "Vzz_axis": "along c (towards a neighbouring La)"}}}, "structure": {"cell": {"a": 7.789, "c": 14.001}, "sites": [["La", "4c", 0, 0, 0], ["La", "16l", 0.1704, 0.6704, 0.1363], ["Ru", "8h", 0.3608, 0.8608, 0], ["Pt", "4a", 0, 0, 0.25]], "relaxed_in": "r²SCAN", "starting_structure": "a calculated one from the Alexandria database"}, "ground_state": {"method": "r²SCAN", "program": "dft", "energy_above_hull_meV_per_atom": 46, "magnetic_order": "none"}, "notes_on_the_results": {"notes": ["By Löwdin's projections in the DFT code, Pt's d orbitals hold 9.06 electrons, and dxy + dx²−y² − (dxz + dyz)/2 − dz² is 0.00, with z along the axis of Vzz. These counts move charge from anions to cations, so they compare only between sites with like neighbours, and to about 0.03 electron. A positive imbalance makes Vzz more positive, but uneven p orbitals, which aren't counted, often outweigh it.", "The gradient at Pt is what is left of large parts that cancel.", "At La1, La2 and Ru, a coarser mesh of k-points may change the gradient by up to a quarter, or by 0.04 × 10²¹ V/m² where it is small."]}, "run_times": {"this_property": ["r²SCAN single point with electric field gradients (16 atoms, 432 k-points): 74 s on 4 vCPUs (Intel Xeon).", "r²SCAN single point with electric field gradients on a coarser k-mesh as a check (16 atoms, 245 k-points): 1.8 min on 4 vCPUs (Intel Xeon).", "r²SCAN single point (16 atoms, 245 k-points): 15 s on 16 vCPUs (AMD EPYC).", "Together these used 16 vCPU-minutes."]}}